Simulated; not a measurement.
{"formula": "YMg2Au4Al", "space_group": "R-3m", "property": "orbital make-up of the electronic states", "method": {"name": "r²SCAN, with Löwdin's projections of the states", "program": "our DFT code", "known_error": "In our tests on 61 crystals, our DFT code and VASP agreed within 0.05 eV on a centre and 1 point on a share nine times in ten, but another choice of orbitals often changes a share by 10 to 60% of itself, and typically moves a centre by 0.1 eV, or by 0.3 for an early metal's d and 0.7 for a metal's p."}, "notes": ["Our DFT code projects the states on free atoms' orbitals, made orthogonal by Löwdin's method, and our own script averages over energy, so counts and shares are approximate.", "A shell's centre is the mean energy of the middle 80% of its filled states, over all its element's atoms, and its marks are the means around their 10% and 90% points. Its count includes its share of the bonds, so a formally empty shell has one too.", "Energies are from the Fermi level, and states are counted down to −12 eV, or −17 for Y 4d and Al 3p. A shell may have gaps between its marks, so its centre is a mean and needn't be a level. Weight in a distant band can pull a mark far out, and the centre too.", "Densities of states are of both spins, and are converged to about 5%, except beside narrow peaks and in dips. Those at the Fermi level are averaged over about 0.1 eV, so beside a steep edge they take in its tail.", "The d shell of Y is wide enough to take in part of the neighbours' states, so its weight in the filled states and at the Fermi level can be too high.", "These states are calculated without spin–orbit coupling, which would split Au 5d."], "caution": "Some of these results are doubtful; see the notes after them.", "structure": {"cell": {"a": 4.533, "c": 25.45}, "sites": [["Y", "3a", 0, 0, 0], ["Mg", "6c", 0, 0, 0.2422], ["Au", "6c", 0, 0, 0.1308], ["Au", "6c", 0, 0, 0.3945], ["Al", "3b", 0, 0, 0.5]], "relaxed_in": "r²SCAN", "starting_structure": "a calculated one from the Alexandria database"}, "values": {"filled_shells": {"Y 4d": {"electrons_per_atom": 2.3, "centre_eV": -2.44, "lower_mark_eV": -5.9, "upper_mark_eV": -0.2}, "Au 5d": {"electrons_per_atom": 9.7, "centre_eV": -5.25, "lower_mark_eV": -6.4, "upper_mark_eV": -4.0}, "Al 3p": {"electrons_per_atom": 2.8, "centre_eV": -4.2, "lower_mark_eV": -7.5, "upper_mark_eV": -0.6}}, "states_at_the_fermi_level_per_eV_per_atom": 0.33, "mean_states_per_eV_per_atom_in_ranges_from_the_fermi_level": {"−1.5 to 0 eV": 0.33, "−0.3 to 0 eV": 0.35, "0 to 0.3 eV": 0.35, "0 to 1.5 eV": 0.36}, "shares_at_the_fermi_level_percent": {"Y 4d": 35, "Al 3p": 13, "Au 5d": 10, "the rest": 42}, "states_at_the_fermi_level_per_eV_per_atom_of_its_element": {"Y 4d": 0.92, "Au 5d": 0.064, "Al 3p": 0.36}}, "ground_state": {"method": "r²SCAN", "program": "our DFT code", "energy_above_hull_meV_per_atom": 75, "magnetic_order": "none"}, "notes_on_the_results": {"notes": ["Within 1.5 eV of the Fermi level the density of states, per eV and atom and averaged over about 0.1 eV, is highest (0.41) at the upper end of that range. Within 1.5 eV of the Fermi level it is lowest (0.26) at −1.15 eV.", "The rest of the states lies in shells that aren't named, such as most elements' outer s, or in no orbital, as between the atoms. At the Fermi level it is so large that the named shells are a poor description. Most metals' empty p shells aren't projected on, so their neighbours' counts and shares take in part of that weight."]}, "run_times": {"this_property": ["Our DFT code, r²SCAN single point with density of states (8 atoms, 9×9×9 k-mesh, 17×17×17 k-mesh for the density of states): 22 s on 16 vCPUs (AMD EPYC)."]}}